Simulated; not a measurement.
{"formula": "CaMnRuO6", "space_group": "P312", "property": "relaxed structure and formation energy", "method": {"name": "r²SCAN+U (U = 1.7 eV on Mn)", "program": "dft", "known_error": "On oxides and halides with a U in our tests, it missed measured formation enthalpies by 0.03 eV per atom and volumes by 1% on average. Its competing phases and elements may have used any of our builds. Put on one zero, their energies agreed within 0.13 meV per atom in nine of ten, but about one magnetic run in fifty ended in another state."}, "notes": ["A learned potential took the relaxation's first steps, and DFT finished it. No distortion of lower symmetry was looked for, except any that an order of spins or orbitals brings, so the crystal may be unstable against one.", "The hull is built from a list of measured and predicted phases of these elements, in the same method. Most of those were relaxed by a learned potential and then loosely by DFT, which in a few left the potential's cell as it was.", "The energies of the metals with a U, and of O₂, F₂ and Cl₂, each have a shift that is fitted to measured formation enthalpies.", "The states at the Fermi level are averaged over about 0.1 eV.", "The formation energy is relative to fcc Ca, Mn's fitted energy, hcp Ru and O₂'s fitted energy.", "Our list of phases has no other structure of this formula, so none was compared.", "The calculation leaves out spin–orbit coupling, which is strong on Ru, and can change or remove the moments, and with them the order and any gap.", "r²SCAN+U can choose the wrong magnetic order, or give one to a crystal that really has none."], "caution": "Some of these results are doubtful; see the notes after them.", "structure": {"cell": {"a": 5.021, "c": 4.993}, "sites": [["Ca", "1a", 0, 0, 0], ["Mn", "1d", "1/3", "2/3", 0.5], ["Ru", "1f", "2/3", "1/3", 0.5], ["O", "6l", 0.0036, 0.3747, 0.7088]], "relaxed_in": "r²SCAN+U (U = 1.7 eV on Mn)", "before_relaxation": {"source": "a calculated one from the Alexandria database", "space_group": "P312", "cell": {"a": 5.087, "c": 5.088}, "sites": [["Ca", "1a", 0, 0, 0], ["Mn", "1d", "1/3", "2/3", 0.5], ["Ru", "1f", "2/3", "1/3", 0.5], ["O", "6l", 0.0017, 0.3696, 0.7091]]}}, "values": {"formation_energy_eV_per_atom": -1.874, "energy_above_hull_meV_per_atom": 35, "band_gap_eV": 0.0, "states_at_fermi_level_per_eV_per_atom": 0.5, "unenhanced_sommerfeld_coefficient_mJ_per_K2_per_mol_of_atoms": 1.17, "density_g_per_cm3": 4.45, "volume_Å3_per_atom": 12.12, "magnetic_order": "ferrimagnetic", "kind_of_order_is_decided_in_this_method": false, "net_moment_μB_per_formula_unit": 1.0, "dimensions_of_bonding": 3, "is_polar": false, "nearest_neighbours_Å": {"Mn–O": 1.88, "Ru–O": 1.91, "Ca–O": 2.37}, "neighbours": {"Ca": "6 O at 2.37 Å [CaO₆ octahedron, angles 86 to 94°]", "Mn": "6 O at 1.88 Å [MnO₆ octahedron, angles 81 to 95°]", "Ru": "6 O at 1.91 Å [RuO₆ octahedron, angles 80 to 95°]", "O": "1 Mn at 1.88 Å, 1 Ru at 1.91 Å (Mn–O–Ru 100°) and 1 Ca at 2.37 Å"}, "shortest_distances_of_other_pairs_Å": {"Mn–Ru": 2.9, "Ca–Mn": 3.83, "Ca–Ru": 3.83}, "lowest_mixture_of_other_formulas": [{"formula": "CaRu2O6", "space_group": "Pnma", "share_of_atoms": 0.5, "formation_energy_eV_per_atom": -1.756, "structure_is_by_analogy": true}, {"formula": "Ca2Mn3O8", "space_group": "C2/m", "share_of_atoms": 0.361, "formation_energy_eV_per_atom": -2.432, "structure_is_from": "the Materials Project"}, {"formula": "MnO2", "space_group": "P4_2/mnm", "share_of_atoms": 0.083, "formation_energy_eV_per_atom": -1.836, "structure_is_from": "the Materials Project"}, {"formula": "O2", "share_of_atoms": 0.056}], "energy_above_that_mixture_meV_per_atom": 35}, "notes_on_the_results": {"notes": ["Through its 6 O, Ca shares corners with 6 Mn and 6 Ru. Through its 6 O, Mn shares edges with 3 Ru, and corners with 6 Ca. Through its 6 O, Ru shares edges with 3 Mn, and corners with 6 Ca.", "The magnetic order is undecided, since the lowest states are too close to rank with confidence.", "The Ru ions lie on a symmetry axis and, by a rough count from the net moment, may have their d level partly filled. Uniform strains that split it led to no clearly lower state, but no run started from a Jahn–Teller distortion that alternates from ion to ion. So r²SCAN+U could have missed a gap that needs such a distortion, or an order of the orbitals or charges.", "Occupations of the d shells' natural orbitals, out of 1 for each spin, with U = 1.7 eV on Mn: Mn, majority 0.99 × 3, 0.48 × 2 and minority 0.33 × 2, 0.14 × 2, 0.13.", "The electrons with a U may settle in several states, and this is the lowest that a search found in this cell.", "The crystal comes out as a metal with its U, which suits insulators: a U favours moments, and an order of charges or orbitals that would open a gap can be missed."]}, "run_times": {"relaxation_and_ground_state": ["The learned potential PET-OMat, first guess at the structure, which DFT may not use (9 atoms): 10 s on 4 vCPUs (AMD EPYC).", "r²SCAN+U single point, 30 runs (9 atoms): from 8 s (4×4×4 k-mesh, spin-polarised, light settings) to 31 s (96 k-points, spin-polarised) on 4 vCPUs (AMD EPYC), summing to 9.0 min.", "r²SCAN+U single point, 13 runs (spin-polarised): from 10 s (18 atoms, 196 k-points, light settings) to 76 s (18 atoms, 500 k-points) on 16 vCPUs (AMD EPYC), summing to 5.3 min.", "r²SCAN+U search for the lowest filling of the orbitals, 2 runs (9 atoms, 3×3×3 k-mesh, spin-polarised, light settings): 7 to 13 s each on 4 vCPUs (AMD EPYC).", "r²SCAN+U relaxation, 8 runs (spin-polarised): from 18 s (9 atoms, 8×8×8 k-mesh, 5 steps) to 81 s (9 atoms, 384 k-points, 15 steps) on 16 vCPUs (AMD EPYC), summing to 4.8 min.", "r²SCAN+U single point with band energies, 3 runs (9 atoms, 10×10×10 k-mesh, spin-polarised): from 14 s (bands at 24 k-points) to 23 s (bands at 249 k-points) on 16 vCPUs, summing to 59 s.", "Together these used 3.6 vCPU-hours."]}}